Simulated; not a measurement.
{"material": "AlN with Zn on 8.33% of the cation sites and Hf on 8.33% of the cation sites, as a (0001) film at -2% biaxial strain", "series": ["AlN with 4 X on cation sites and 4 Hf on cation sites, in a cell of 48 formula units, as a film at -2% strain: the element X changes", "AlN with 4 Zn on cation sites and 4 X on cation sites, in a cell of 48 formula units, as a film at -2% strain: the element X changes", "AlN with 4 Zn on cation sites and 4 Hf on cation sites, in a cell of 48 formula units, as a film: the strain changes", "AlN with n Zn on cation sites and n Hf on cation sites, in a cell of 48 formula units, as a film at -2% strain: the number n changes"], "method": "Plane-wave PAW DFT in our DFT code, with static nuclei, in a neutral periodic cell of 48 formula units, Al40Zn4Hf4N48. Structures were searched with the learned potential PET-MAD, which also proposed the steps, and relaxed on r²SCAN+rVV10's forces at the k-point (¼, ¼, ¼). Values in r²SCAN, PBEsol and LDA are each relaxed again in that functional, on its own lattice, and HSE06's are single points on the r²SCAN+rVV10 structures. Energies, gaps and charges are taken on four k-points that include Γ, after a search for lower electronic states, which also tries spin in the main method, and in the others if the gap is narrow. A gap is between the last filled and the first empty level there, a defect's included. The smooth cutoff is centred at 570 eV, or 510 eV in HSE06. The film is a bulk cell with no surfaces, whose plane is held at this strain from the same composition's stress-free wurtzite phase (positive is tensile). Its height is free. The cations are in one fixed quasi-random arrangement. Coordinations are Hoppe's effective ones, with their weighted bond lengths. The dopants' and vacancies' sites aren't searched again in the reversed state, so it can differ in energy. Uniform reversal is a climbing elastic band on which the columns of atoms along c are held in step. The atoms are otherwise free. A barrier is its top over the starting state. That top wasn't tested for a second unstable direction, so a lower way may lie beside it. The polarisation is half the charge that a reversal moves along c, by Berry phases. Those phases, and the images' and the reversed state's energies, are at (¼, ¼, ¼). The steepest slope is the field along c at which the band's own path would run downhill throughout. Nothing is relaxed in a field, so it only estimates the intrinsic coercive field. Real films switch by nuclei and moving walls, at lower fields. The free path holds no atoms, and its barrier depends on the cell's size. It was searched with PET-MAD, on which its way between the saddles rests. The other methods have only the saddle that is highest in the main one.", "known_errors": ["The checks against measurements give mean differences, for r²SCAN+rVV10 unless another method is named. Our marks were set beforehand. A value's is in brackets, and changes between compositions or stresses have to be within 50% of their size, with 80% going the right way.", "The polarisation, against the remanent one of AlScN, AlBN, AlYN, AlGdN, GaScN and ZnMgO films: 7% off on 15 values (mark 10%); the changes are 37% off; 6 of 6 go the right way. This met our marks.", "The steepest slope of a uniform reversal's energy against its polarisation, in stress-free cells, against alloy films' coercive fields: 4.0 times as large on 9 values (mark 50%). This missed our marks. In clamped AlScN it's 6 times. Films switch by nuclei and moving walls.", "That slope's relative changes, against those of coercive fields: the changes are 39% off; 12 of 14 go the right way. This met our marks.", "Barriers have no measured values. Other dopants weren't checked, nor the effects of vacancies.", "VASP's r²SCAN+rVV10 differs by 1% on 6 barriers (of 228 meV per formula unit on average).", "In undoped crystals, on 24 barriers (of 409 meV per formula unit on average), the differences from the RPA are 3% for r²SCAN+rVV10, 4% for r²SCAN, 8% for PBEsol, 4% for LDA and 2% for HSE06.", "The free path is searched twice, the second time harder, and the lower sound one is kept. ", "Our DFT code warns that the Berry phases' mesh is coarse, but 2×2×4 k-points changed 7 polarisations by 0.2% at most.", "Another quasi-random arrangement of the dopants changed 12 uniform barriers by 4% on average, and 19 meV per formula unit at most."], "starting_state": {"r²SCAN+rVV10": {"a_A": 3.098, "c_A": 5.077, "c_over_a": 1.638, "mean_u": 0.3785, "least_and_most_buckling_of_a_column_A": [0.41, 0.68], "volume_per_cation_site_A3": 21.1, "by_element": {"Al": {"coordination": 4.0, "bond_A": 1.876, "bader_charge_e": 2.5}, "Zn": {"coordination": 4.0, "bond_A": 2.013, "bader_charge_e": 1.09}, "Hf": {"coordination": 4.0, "bond_A": 2.02, "bader_charge_e": 2.31}, "N": {"coordination": 3.9, "bond_A": 1.893, "bader_charge_e": -2.37}}, "mean_stress_in_the_plane_GPa": -9.1}, "gap_eV": {"r²SCAN+rVV10": 2.94, "HSE06": 3.76}}, "uniform_reversal": {"by the layered hexagonal structure": {"motion": "Each buckled layer flattens, and buckles the other way.", "barrier_meV_per_formula_unit": {"r²SCAN+rVV10": 508.5, "r²SCAN": 508.8, "PBEsol": 470.6, "LDA": 485.4, "HSE06": 505.9}, "polarisation_uC_per_cm2": {"r²SCAN+rVV10": 136.5, "r²SCAN": 136.1, "PBEsol": 135.7, "LDA": 138.0}, "steepest_slope_as_a_field_there_and_back_MV_per_cm": {"r²SCAN+rVV10": [41.1, 40.8], "r²SCAN": [41.2, 40.9], "PBEsol": [38.0, 37.7], "LDA": [39.4, 39.2]}, "reversed_state's_energy_meV_per_formula_unit": {"r²SCAN+rVV10": 4.5, "r²SCAN": 4.6, "PBEsol": 4.1, "LDA": 4.0}, "r²SCAN+rVV10": {"anions'_mean_travel_against_the_cations_A": 1.231, "effective_charge_of_an_anion_over_that_travel_e": -2.92, "images": {"charge_switched_uC_per_cm2": [0.0, 7.4, 21.4, 43.5, 71.7, 103.3, 136.3, 168.1, 199.5, 228.2, 250.8, 265.1, 273.0], "energy_meV_per_formula_unit": [0.0, 21.5, 87.6, 203.1, 347.5, 464.6, 508.5, 467.9, 354.3, 209.3, 92.0, 25.7, 4.5], "largest_force_left_eV_per_A": 0.04}}, "top": {"r²SCAN+rVV10": {"a_A": 3.098, "c_A": 4.661, "c_over_a": 1.504, "mean_u": 0.4996, "least_and_most_buckling_of_a_column_A": [-0.01, 0.02], "volume_per_cation_site_A3": 19.37, "by_element": {"Al": {"coordination": 3.2, "bond_A": 1.787, "bader_charge_e": 2.52}, "Zn": {"coordination": 3.1, "bond_A": 1.883, "bader_charge_e": 1.1}, "Hf": {"coordination": 3.9, "bond_A": 1.976, "bader_charge_e": 2.32}, "N": {"coordination": 3.2, "bond_A": 1.805, "bader_charge_e": -2.39}}, "mean_stress_in_the_plane_GPa": -42.7}, "gap_eV": {"r²SCAN+rVV10": 2.56, "HSE06": 3.29}}}}, "lowest_free_path_found": {"search": "PET-MAD relaxed 10 paths, towards 1 reversed state. The one that was kept, by its r²SCAN+rVV10 top, began as the route by the layered hexagonal structure, taken by single columns. It has 21 high summits in PET-MAD, of which r²SCAN+rVV10 refined 1.", "barrier_meV_per_formula_unit": {"r²SCAN+rVV10": 94.9, "r²SCAN": 90.2, "PBEsol": 92.7, "LDA": 97.3, "HSE06": 90.0}, "r²SCAN+rVV10": {"barrier_eV_per_cell": 4.56, "barrier_over_the_lowest_uniform_one": 0.19, "columns_at_the_top": {"under a fifth of the way": 7, "on their way": 2, "over four fifths of the way": 15}}, "top": {"r²SCAN+rVV10": {"a_A": 3.098, "c_A": 5.179, "c_over_a": 1.672, "mean_u": 0.5422, "least_and_most_buckling_of_a_column_A": [-0.7, 0.73], "volume_per_cation_site_A3": 21.53, "by_element": {"Al": {"coordination": 3.9, "bond_A": 1.869, "bader_charge_e": 2.5}, "Zn": {"coordination": 3.6, "bond_A": 1.984, "bader_charge_e": 1.09}, "Hf": {"coordination": 4.0, "bond_A": 2.018, "bader_charge_e": 2.32}, "N": {"coordination": 3.8, "bond_A": 1.885, "bader_charge_e": -2.37}}, "mean_stress_in_the_plane_GPa": -10.0}, "gap_eV": {"r²SCAN+rVV10": 2.69, "HSE06": 3.5}}}, "changes": {"from": "AlN with Zn on 8.33% of the cation sites and Hf on 8.33% of the cation sites, as a (0001) film at 0% biaxial strain", "the barrier to uniform reversal by the layered hexagonal structure, in meV per formula unit": {"r²SCAN+rVV10": 149.9, "r²SCAN": 145.7, "PBEsol": 147.3, "LDA": 154.6, "HSE06": 147.3, "methods_agree_on_the_sign": "yes"}, "the barrier on the lowest free path found, in meV per formula unit": {"r²SCAN+rVV10": 11.8, "r²SCAN": 10.2, "PBEsol": 11.9, "LDA": 13.4, "HSE06": 9.9, "methods_agree_on_the_sign": "yes"}, "the polarisation that reverses by the layered hexagonal structure, in μC/cm²": {"r²SCAN+rVV10": 10.8, "r²SCAN": 10.6, "PBEsol": 11.2, "LDA": 11.5, "methods_agree_on_the_sign": "yes"}}, "r²SCAN+rVV10_structure_at_the_top_by_the_layered_hexagonal_structure": {"cell_A": [[9.295, 0.0, 0.0], [0.0, 10.733, 0.0], [0.0, 0.0, 9.321]], "fractional_positions": {"Al": "0.0056 0.9993 0.9695; 0.1677 0.2445 0.9668; 0.0007 0.1626 0.2161; 0.1683 0.4110 0.2000; 0.9921 0.9993 0.4703; 0.1590 0.2467 0.4718; 0.9997 0.1639 0.7229; 0.1633 0.4099 0.7372; 0.0021 0.5024 0.9557; 0.1688 0.7564 0.9428; 0.0042 0.6738 0.2110; 0.1672 0.9258 0.2397; 0.9987 0.5028 0.4855; 0.1628 0.7535 0.4943; 0.9996 0.6676 0.7270; 0.1665 0.9248 0.7018; 0.3301 0.0023 0.9681; 0.4964 0.2475 0.9539; 0.3316 0.1697 0.2329; 0.4988 0.4016 0.2087; 0.5088 0.2438 0.4832; 0.3308 0.1648 0.7059; 0.3363 0.4972 0.9559; 0.4964 0.7516 0.9413; 0.4963 0.9324 0.2228; 0.5000 0.7554 0.4981; 0.4996 0.9250 0.7179; 0.8353 0.2499 0.9558; 0.6640 0.1596 0.1992; 0.6714 0.9992 0.4719; 0.8312 0.2462 0.4841; 0.6685 0.1606 0.7371; 0.8372 0.4146 0.7212; 0.6654 0.4989 0.9473; 0.8348 0.7496 0.9554; 0.8350 0.9223 0.2003; 0.6701 0.4989 0.4941; 0.8353 0.7526 0.4857; 0.6693 0.6698 0.7209; 0.8331 0.9197 0.7385", "Zn": "0.3355 0.0039 0.4695; 0.5046 0.4099 0.7282; 0.3313 0.6674 0.7204; 0.6623 0.9968 0.9693", "Hf": "0.3256 0.6671 0.2142; 0.3358 0.4925 0.4887; 0.8391 0.4138 0.2223; 0.6647 0.6733 0.2216", "N": "0.0002 0.0012 0.2188; 0.1615 0.2487 0.2180; 0.9956 0.1647 0.4733; 0.1505 0.4101 0.4704; 0.9978 0.0005 0.7207; 0.1639 0.2473 0.7202; 0.9994 0.1663 0.9656; 0.1670 0.4143 0.9661; 0.0187 0.5114 0.2136; 0.1550 0.7645 0.2219; 0.9985 0.6660 0.4802; 0.1581 0.9177 0.4736; 0.0008 0.4994 0.7274; 0.1596 0.7574 0.7152; 0.0038 0.6678 0.9574; 0.1669 0.9169 0.9680; 0.3286 0.0070 0.2061; 0.5015 0.2398 0.2172; 0.3322 0.1808 0.4709; 0.5189 0.4079 0.4551; 0.3310 0.0019 0.7315; 0.5014 0.2382 0.7198; 0.3323 0.1687 0.9679; 0.5015 0.4154 0.9802; 0.3346 0.4824 0.2242; 0.4936 0.7702 0.2202; 0.3327 0.6763 0.4570; 0.5065 0.9162 0.4770; 0.3267 0.4933 0.7169; 0.5067 0.7540 0.7190; 0.3312 0.6638 0.9788; 0.4900 0.9125 0.9633; 0.6693 0.9982 0.2336; 0.8322 0.2356 0.2146; 0.6716 0.1643 0.4726; 0.8358 0.4157 0.4690; 0.6706 0.9985 0.7071; 0.8339 0.2508 0.7254; 0.6678 0.1735 0.9635; 0.8352 0.4186 0.9743; 0.6547 0.4935 0.2186; 0.8459 0.7577 0.2143; 0.6666 0.6659 0.4701; 0.8337 0.9128 0.4695; 0.6771 0.5045 0.7227; 0.8334 0.7513 0.7267; 0.6644 0.6664 0.9717; 0.8415 0.9138 0.9690"}}, "run_times": ["one route's r²SCAN+rVV10 relaxations and elastic bands in our DFT code, with starts and steps from PET-MAD (96 atoms): 578 s on 8 vCPUs (AMD EPYC 9755).", "a search for paths with PET-MAD, and its r²SCAN+rVV10 saddles in our DFT code, 2 runs (96 atoms): 2,165 to 6,285 s each on 16 vCPUs (Intel Xeon 6975P-C, Intel Xeon Platinum 8488C).", "r²SCAN+rVV10 single points in our DFT code, with a search for lower electronic states and Bader charges (96 atoms): 441 s on 8 vCPUs (AMD EPYC 9755).", "the phases, bands and saddle relaxed again in r²SCAN, in our DFT code, with steps from PET-MAD (96 atoms): 387 s on 8 vCPUs (AMD EPYC 9755).", "r²SCAN single points in our DFT code, with a search for lower electronic states (96 atoms): 170 s on 8 vCPUs (AMD EPYC 9755).", "the phases, bands and saddle relaxed again in PBEsol, in our DFT code, with steps from PET-MAD (96 atoms): 497 s on 8 vCPUs (AMD EPYC 9755).", "PBEsol single points in our DFT code, with a search for lower electronic states (96 atoms): 44 s on 8 vCPUs (AMD EPYC 9755).", "the phases, bands and saddle relaxed again in LDA, in our DFT code, with steps from PET-MAD (96 atoms): 509 s on 8 vCPUs (AMD EPYC 9755).", "LDA single points in our DFT code, with a search for lower electronic states (96 atoms): 40 s on 8 vCPUs (AMD EPYC 9755).", "HSE06 single points in our DFT code, with a search for lower electronic states (96 atoms): 25 s on one H100.", "r²SCAN+rVV10 single points in our DFT code, with a search for lower electronic states and Berry phases (96 atoms): 504 s on 8 vCPUs (AMD EPYC 9755).", "r²SCAN single points in our DFT code, with a search for lower electronic states and Berry phases (96 atoms): 350 s on 8 vCPUs (AMD EPYC 9755).", "PBEsol single points in our DFT code, with a search for lower electronic states and Berry phases (96 atoms): 117 s on 8 vCPUs (AMD EPYC 9755).", "LDA single points in our DFT code, with a search for lower electronic states and Berry phases (96 atoms): 81 s on 8 vCPUs (AMD EPYC 9755)."]}